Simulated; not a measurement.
{"formula": "BiSb3Te3S3", "space_group": "Cm", "property": "Mössbauer parameters", "of": {"nucleus": "121Sb"}, "method": {"name": "r²SCAN+rVV10", "program": "dft", "known_error": "In our tests its isomer shifts missed 16 measured ones by 0.5 mm/s on average, and its quadrupole couplings missed 83 measured ones of various elements, three of them Sb's, by 10% in the median."}, "notes": ["The parameters are for atoms at rest. Velocities are for the γ ray of 37.13 keV. The coupling is eQVzz, for the ground level's tabulated quadrupole moment Q of −543 mb (Stone, IAEA, INDC(NDS)-0833, 2021). A site's number counts its element's sites in the structure's order.", "The isomer shift is against InSb, from the density at the nucleus by a straight line that is fitted to the measured shifts of 16 sites. In our tests that line put InSb itself at +0.47 mm/s, and not at zero. How well it ranks similar crystals hasn't been tested.", "Spin–orbit coupling is left out, which can move the gradients at and beside Bi, Sb and Te. In our tests it moved some heavy elements' by next to nothing, and Bi's in Bi₂Se₃ by over half.", "The remaining notes are on the crystal's structure and ground state.", "The ground state's two gaps alone don't show whether spin–orbit coupling has inverted the bands.", "Without spin–orbit coupling, the gap in r²SCAN+rVV10 of a compound of Pb, Bi or Po can be far wider than the real one, as it is in PbTe and Bi₂Te₃.", "With spin–orbit coupling a gap in r²SCAN+rVV10 is usually too narrow, unless the bands are inverted, so it needn't be nearer the real one than the gap without."], "caution": "The crystal's structure or ground state is in some doubt; see the notes after the results.", "structure": {"cell": {"a": 20.288, "b": 4.116, "c": 7.189, "beta": 97.54}, "sites": [["Bi", "2a", 0, 0, 0], ["Sb", "2a", 0.1739, 0, 0.3884], ["Sb", "2a", 0.4909, 0, 0.5049], ["Sb", "2a", 0.6637, 0, 0.9106], ["Te", "2a", 0.4063, 0, 0.7968], ["Te", "2a", 0.757, 0, 0.5866], ["Te", "2a", 0.9064, 0, 0.3058], ["S", "2a", 0.0842, 0, 0.715], ["S", "2a", 0.2341, 0, 0.0977], ["S", "2a", 0.5848, 0, 0.1845]], "relaxed_in": "r²SCAN+rVV10", "starting_structure": "a calculated one, made by putting other elements into a structure from the Materials Project or the Crystallography Open Database and relaxing it with the learned potential PET-OMat"}, "values": {"sites": {"Sb1": {"isomer_shift_mm_per_s": -6.26, "quadrupole_coupling_mm_per_s": -3.52, "Vzz_1e21_V_per_m2": 8.03, "asymmetry": 0.7, "Vzz_axis": "along c"}, "Sb2": {"isomer_shift_mm_per_s": -5.99, "quadrupole_coupling_mm_per_s": 2.46, "Vzz_1e21_V_per_m2": -5.62, "asymmetry": 0.23, "Vzz_axis": "at 29° to its shortest bond (to Te)"}, "Sb3": {"isomer_shift_mm_per_s": -7.98, "quadrupole_coupling_mm_per_s": 2.75, "Vzz_1e21_V_per_m2": -6.26, "asymmetry": 0.11, "Vzz_axis": "towards a neighbouring S"}}, "mean_isomer_shift_mm_per_s": -6.74}, "ground_state": {"method": "r²SCAN+rVV10", "program": "dft", "energy_above_hull_meV_per_atom": 31, "magnetic_order": "none"}, "notes_on_the_results": {"notes": ["By Löwdin's projections, Sb1's valence shell holds 1.90 s and 2.56 p electrons, of which the p orbital along the axis of Vzz holds 0.78 electrons, and the two across it 0.89 each on average; Sb2's valence shell holds 1.91 s and 2.67 p electrons, of which the p orbital along the axis of Vzz holds 0.92 electrons, and the two across it 0.88 each on average; Sb3's valence shell holds 1.95 s and 2.36 p electrons, of which the p orbital along the axis of Vzz holds 0.83 electrons, and the two across it 0.76 each on average. These counts move charge from anions to cations, so they compare only between sites with like neighbours, and to about 0.03 electron. In our tests an imbalance of under 0.2 electron followed the gradient poorly. In a few test crystals an s electron was worth about −19 mm/s of shift, and a p electron +1.", "The remaining notes are on the crystal's structure and ground state.", "The crystal's relaxation moved far from the starting structure."]}, "run_times": {"this_property": ["r²SCAN+rVV10 single point with electric field gradients (10 atoms, 144 k-points): 18 s on 16 vCPUs (AMD EPYC).", "r²SCAN+rVV10 single point (10 atoms, 144 k-points): 18 s on 16 vCPUs (AMD EPYC).", "Together these used 9.6 vCPU-minutes."]}}